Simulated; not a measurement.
{"title": "The residual resistivity of MoSi2 (C11b) with Si on sites of Mo, 3.2 for each 100 of all its sites, which is 10% of its Mo sites", "composition, at.%": {"Mo": 30.2, "Si": 69.8}, "the perfect crystal": "MoSi2 (C11b), I4/mmm (139)", "series": ["The residual resistivity of MoSi2 (C11b) with Si on sites of Mo", "The residual resistivity of MoSi2 (C11b) with defects, about 3 for each 100 of all the crystal's sites", "The residual resistivity of silicides with Si on sites of the other element, about 3 for each 100 of all the crystal's sites"], "method": "The Kubo–Greenwood formula, summed by our own script on the levels and velocities of plane-wave PAW DFT in VASP 6.6.1, in r²SCAN, PBEsol and LDA, all on structures that PBEsol relaxed at 400 eV on 2×2×2 k-points. Each method has one self-consistent run on each cell, on 8 other inequivalent k-points, at 400 eV, with a Gaussian smearing of 0.1 eV and the PBE PAW datasets Si and Mo. The runs have no spin, and no moments were tried. A periodic cell conducts perfectly by itself, so each one's conductivity, as a mean over directions, was summed with an added scattering rate η of 0.1 to 0.5 eV (a Lorentzian's half width), and fitted to 1/(ρ + aη) + cη. The result is the cells' mean ρ, and the extrapolation is our own. The atoms are at rest, so it leaves out phonons, as well as grain boundaries, surfaces, spin–orbit coupling and localisation beyond the cell.", "structures found by": "Three supercells of different shapes each had 63 Mo and 126 Si sites. In each, 6 random Mo atoms were replaced by Si. Each cell was shaken and relaxed on the learned potential PET-MAD, and PBEsol then relaxed its atoms and its cell. The disorder is frozen in, and wasn't annealed. We didn't calculate whether the crystal would hold so much, or would hold it in this form, so a real film may instead have other defects, clusters or a second phase.", "our tests": "We compared about 680 of our results with about 3 defects for each 100 sites, in PBEsol, with the dilute limit by another method and program, which they needn't match exactly. In hosts with ample carriers, about 530 defects with no spin gave a median of 0.99 times that limit, with four fifths between 0.78 and 1.22 times, and all between 0.3 and 2.5. Another 70 weak scatterers, whose limit is under 5 µΩ·cm, gave 0.8 to 2.3 times, and 34 that were run with spin 0.2 to 1.9. In semimetals and other hosts with few carriers, 46 gave 0.1 to 3.3 times. That leaves out the cases that we call unresolved and ten whose guests lay in another place, and no larger amount was compared. The functionals share these errors, so their spread is no bound on them.", "lab check": "This method narrowly passed its lab check on crystals. r²SCAN (or PBEsol, for three with moments) was off by a factor of 1.32 on average, where our limit for passing is 1.35, against the measured residual resistivities of 21 crystals with 2 to 26% of vacancies or solutes. It gave 0.6 to 1.3 times the measured value, but 3.5 times for one nitride whose perfect crystal is unstable. It put in the right order all ten pairs that differ only in amount, and whose measured values differ by over 20%. None had interstitials or exchanged atoms, and none was of NiAl, TiN, Ru, Mo, Rh or Ir.", "doubts": ["Some of these results are doubtful; see the notes after them."], "results": {"r²SCAN": {"the residual resistivity, in µΩ·cm": 320, "the same from each cell alone, µΩ·cm": [363, 293, 304], "the same from η of 0.2 to 0.6 eV, µΩ·cm": 336, "the same for the perfect crystal, which should give zero, µΩ·cm": 3.7, "states at the Fermi level, per eV and atom": 0.21, "the perfect crystal's states there": 0.068}, "PBEsol": {"the residual resistivity, in µΩ·cm": 308, "the same from each cell alone, µΩ·cm": [345, 281, 298], "the same from η of 0.2 to 0.6 eV, µΩ·cm": 319, "the same for the perfect crystal, which should give zero, µΩ·cm": 3.2, "states at the Fermi level, per eV and atom": 0.24, "the perfect crystal's states there": 0.081}, "LDA": {"the residual resistivity, in µΩ·cm": 306, "the same from each cell alone, µΩ·cm": [343, 280, 295], "the same from η of 0.2 to 0.6 eV, µΩ·cm": 316, "the same for the perfect crystal, which should give zero, µΩ·cm": 3.1, "states at the Fermi level, per eV and atom": 0.24, "the perfect crystal's states there": 0.082}}, "the methods' range, as % of their mean": 4, "the resistivity over the number of defects for each 100 of all the sites, µΩ·cm": {"r²SCAN": 100, "PBEsol": 97, "LDA": 96}, "each element's rough share of the states at the Fermi level within the atoms' spheres, in r²SCAN, %": {"Mo": 68, "Si": 32}, "the relaxed cells, in PBEsol": {"density, g/cm³": 6.02, "the perfect crystal's density, g/cm³": 6.35, "swelling over the perfect crystal with as many sites, % by volume (unsure by 0.5 points or more)": 1.0, "the largest principal strain of any cell against the perfect crystal, at equal volumes, % (unsure by up to 2 points)": 0.6, "rms move of the atoms from their sites, Å": 0.1, "shortest and typical distance from an atom of the first element to the nearest of the second, Å": {"Mo–Mo": [3.1, 3.18], "Mo–Si": [2.49, 2.58], "Si–Si": [2.36, 2.57]}}, "the first cell": {"vectors, Å": [[-11.265, 4.812, 3.912], [6.422, 9.61, 7.794], [1.617, 8.009, -11.701]], "atoms, Å": [["Si", 1.49, 7.9, -9.22], ["Si", 1.49, 7.91, -6.49], ["Si", -3.56, 2.97, 0.1], ["Si", -1.63, 11.2, -9.09], ["Si", -1.61, 11.22, -6.53], ["Si", -1.57, 4.78, -1.25], ["Si", -1.61, 4.83, 1.25], ["Si", -0.01, 6.37, -5.19], ["Si", 0.01, 6.4, -2.59], ["Si", -0.02, 3.3, 2.6], ["Si", 1.58, 11.27, -6.53], ["Si", 1.64, 4.84, -1.27], ["Si", 1.63, 4.85, 1.33], ["Si", -6.37, 12.82, -5.18], ["Si", -6.39, 12.84, -2.6], ["Si", -6.44, 6.44, 2.63], ["Si", -6.42, 6.43, 5.2], ["Si", -4.56, 7.74, -3.96], ["Si", -4.84, 8.04, -1.3], ["Si", -4.84, 8.04, 1.28], ["Si", -3.18, 9.67, -5.18], ["Si", -3.2, 9.67, -2.62], ["Si", -3.2, 12.83, -5.2], ["Si", -3.2, 12.82, -2.6], ["Si", -3.23, 6.44, 2.6], ["Si", -3.24, 6.42, 5.17], ["Si", -1.59, 8.02, -1.3], ["Si", -1.61, 8.02, 1.28], ["Si", -0.01, 9.62, -5.21], ["Si", -0.01, 9.61, -2.62], ["Si", -0.02, 12.82, -5.2], ["Si", -0.02, 12.81, -2.61], ["Si", -0.03, 6.41, 2.6], ["Si", -0.05, 6.42, 5.2], ["Si", 1.6, 8.02, -1.28], ["Si", 1.6, 8.01, 1.31], ["Si", 2.92, 9.35, -7.89], ["Si", 3.21, 9.63, -5.2], ["Si", 3.2, 9.62, -2.61], ["Si", 3.17, 12.84, -5.19], ["Si", 3.13, 12.79, -2.6], ["Si", 3.25, 6.43, 2.67], ["Si", 3.3, 6.48, 5.19], ["Si", -8.03, 11.24, -1.29], ["Si", -8.04, 11.24, 1.31], ["Si", -6.42, 16.05, -5.13], ["Si", -6.43, 16.04, -2.61], ["Si", -6.44, 9.63, 2.63], ["Si", -6.44, 9.62, 5.22], ["Si", -4.83, 11.25, -1.28], ["Si", -4.83, 11.23, 1.3], ["Si", -4.82, 8.03, 6.5], ["Si", -3.18, 16.01, -2.61], ["Si", -3.22, 9.62, 2.61], ["Si", -3.24, 9.62, 5.19], ["Si", -1.61, 11.22, -1.29], ["Si", -1.62, 11.21, 1.29], ["Si", -0.03, 16.02, -5.19], ["Si", -0.03, 16.01, -2.59], ["Si", -0.03, 9.61, 2.6], ["Si", -0.05, 9.57, 5.2], ["Si", 1.58, 11.2, -1.29], ["Si", 1.55, 11.24, 1.28], ["Si", 3.2, 16.0, -5.16], ["Si", 3.18, 16.02, -2.64], ["Si", 3.05, 9.7, 2.6], ["Si", 3.08, 9.7, 5.18], ["Si", 4.82, 11.19, -1.28], ["Si", 4.83, 11.22, 1.29], ["Si", 4.71, 8.54, 3.81], ["Si", 4.78, 8.01, 6.43], ["Si", 6.38, 16.02, -2.73], ["Si", -6.44, 12.84, 2.63], ["Si", -6.43, 12.81, 5.2], ["Si", -4.81, 14.44, -1.28], ["Si", -4.82, 14.42, 1.31], ["Si", -4.73, 17.54, -1.32], ["Si", -4.72, 17.53, 1.34], ["Si", -4.81, 11.22, 6.55], ["Si", -4.83, 11.25, 9.06], ["Si", -3.23, 12.81, 2.62], ["Si", -3.19, 12.79, 5.19], ["Si", -1.6, 14.41, -1.28], ["Si", -1.62, 14.4, 1.3], ["Si", -1.61, 17.63, -1.28], ["Si", -1.62, 17.63, 1.31], ["Si", -1.62, 11.19, 6.51], ["Si", 0.0, 19.2, -2.58], ["Si", -0.04, 12.84, 2.61], ["Si", -0.05, 12.85, 5.21], ["Si", 1.58, 14.41, -1.28], ["Si", 1.59, 14.39, 1.3], ["Si", 1.58, 17.57, -1.26], ["Si", 1.62, 17.59, 1.29], ["Si", 1.44, 11.15, 6.49], ["Si", 3.09, 19.12, -2.53], ["Si", 3.19, 12.79, 2.66], ["Si", 3.21, 12.78, 5.24], ["Si", 4.99, 14.07, -3.87], ["Si", 4.8, 14.37, -1.32], ["Si", 4.83, 14.37, 1.27], ["Si", 4.8, 17.6, -1.33], ["Si", -1.61, 7.99, -6.53], ["Si", 5.17, 11.22, 3.89], ["Si", 4.82, 11.31, 6.47], ["Si", -1.58, 1.61, 1.24], ["Si", 6.53, 12.87, 2.58], ["Si", 0.09, 3.25, -2.59], ["Si", -4.67, 14.37, 6.52], ["Si", -4.7, 14.36, 9.11], ["Si", -3.21, 15.99, 2.63], ["Si", -3.2, 16.03, 5.21], ["Si", -1.57, 20.8, -1.28], ["Si", -8.03, 11.22, -6.5], ["Si", -1.59, 14.43, 6.52], ["Si", -8.01, 4.83, 1.32], ["Si", -0.07, 16.0, 2.62], ["Si", -0.07, 16.03, 5.19], ["Si", -4.83, 11.22, -9.06], ["Si", -4.81, 11.23, -6.5], ["Si", -4.83, 4.83, -1.29], ["Si", -4.86, 4.88, 1.28], ["Si", -3.12, 6.29, -5.25], ["Si", -3.1, 6.3, -2.56], ["Si", -3.23, 19.24, 2.58], ["Si", -9.64, 9.65, -2.61], ["Si", -9.62, 6.42, 2.62], ["Si", -9.68, 6.39, 5.18], ["Si", -8.04, 8.06, -1.28], ["Si", -8.03, 8.05, 1.31], ["Si", -6.43, 9.64, -5.13], ["Si", -6.44, 9.66, -2.62], ["Mo", -4.83, 14.4, 11.64], ["Mo", -1.57, 4.8, -3.9], ["Mo", -0.02, 6.39, -7.85], ["Mo", 0.05, 3.23, 0.01], ["Mo", -9.64, 9.64, 0.01], ["Mo", -6.42, 12.83, -7.77], ["Mo", -6.45, 6.45, 0.0], ["Mo", -3.22, 9.6, -7.76], ["Mo", -4.83, 4.82, 3.88], ["Mo", -3.21, 6.45, -0.02], ["Mo", -1.63, 7.99, -3.91], ["Mo", 0.04, 9.6, -7.83], ["Mo", -1.64, 4.82, 3.88], ["Mo", 0.02, 6.43, 0.0], ["Mo", 1.58, 8.01, -3.92], ["Mo", 3.22, 12.85, -7.77], ["Mo", 3.22, 6.42, 0.02], ["Mo", -8.06, 11.29, -3.89], ["Mo", -8.06, 8.02, 3.94], ["Mo", -6.44, 9.65, 0.0], ["Mo", -4.82, 11.25, -3.89], ["Mo", -4.83, 8.02, 3.9], ["Mo", -3.23, 9.61, -0.02], ["Mo", -1.6, 11.22, -3.91], ["Mo", -1.63, 8.01, 3.89], ["Mo", -0.02, 9.62, -0.01], ["Mo", 1.59, 11.21, -3.92], ["Mo", 1.53, 7.98, 3.92], ["Mo", 3.19, 9.62, 0.02], ["Mo", 4.83, 11.23, -3.89], ["Mo", -6.44, 12.86, 0.0], ["Mo", -4.8, 14.43, -3.89], ["Mo", -4.79, 17.6, -3.88], ["Mo", -4.82, 11.22, 3.91], ["Mo", -3.22, 12.82, 0.01], ["Mo", -1.62, 14.41, -3.9], ["Mo", -1.59, 17.61, -3.89], ["Mo", -1.61, 11.22, 3.9], ["Mo", -0.02, 12.82, 0.0], ["Mo", 1.55, 14.42, -3.89], ["Mo", 1.56, 17.62, -3.88], ["Mo", 1.52, 11.26, 3.92], ["Mo", 3.19, 12.8, 0.0], ["Mo", 3.14, 9.67, 7.77], ["Mo", -4.79, 17.62, 3.91], ["Mo", -4.82, 14.42, 3.94], ["Mo", -3.2, 16.0, 0.02], ["Mo", -3.13, 12.8, 7.81], ["Mo", -1.63, 14.42, 3.91], ["Mo", -0.02, 16.02, 0.04], ["Mo", -0.03, 12.83, 7.83], ["Mo", 1.58, 14.46, 3.91], ["Mo", 3.22, 15.99, -0.02], ["Mo", -3.21, 19.22, -0.01], ["Mo", -3.17, 16.04, 7.8], ["Mo", -1.63, 17.66, 3.91], ["Mo", 0.0, 19.21, 0.05]]}, "notes_on_the_results": {"doubts": ["Above about 300 µΩ·cm, localisation and the functionals' too small gaps matter, so the true value may be far higher.", "The perfect crystal has few or slow carriers, which so few k-points sample poorly, so with few or weak defects the value may be off severalfold."]}, "run_times": ["relaxations with the learned potential PET-MAD, and not DFT, 4 runs (189 atoms): 21 to 112 s each on 4 vCPUs (AMD EPYC, Intel Xeon).", "PBEsol relaxation, in VASP, 9 runs (189 atoms): 218 to 2,944 s each on 32 vCPUs (AMD EPYC, Intel Xeon).", "r²SCAN single point with optical matrix elements, in VASP, 6 runs (189 atoms): 730 to 1,340 s each on 32 vCPUs (AMD EPYC, Intel Xeon).", "PBEsol single point with optical matrix elements, in VASP, 6 runs (189 atoms): 482 to 2,337 s each on 32 vCPUs (AMD EPYC, Intel Xeon).", "LDA single point with optical matrix elements, in VASP, 6 runs (189 atoms): 543 to 1,177 s each on 32 vCPUs (AMD EPYC, Intel Xeon)."]}